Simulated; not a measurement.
{"material": "amorphous Ni₅₅Hf₂₅Zr₂₀", "family": "amorphous metals", "design": {"base": "Ni", "second": "Zr", "second_percent": 20, "third": "Hf", "third_percent": 25, "fourth": null, "fourth_percent": 0}, "nominal_atomic_percent": {"Hf": 25.0, "Ni": 55.0, "Zr": 20.0}, "method": "One cell of this glass, which learned potentials quenched from the melt and DFT then relaxed. One cell's values scatter about the glass's. So fast a quench leaves more disorder than a real glass has, and the composition may really crystallise or unmix. VASP then calculated the cells in r²SCAN at one k-point, without spin. A cell counts as relaxed if no force is over 0.15 eV/Å. For the moduli, our DFT code relaxed the atoms of this cell further, to a tolerance of 0.01 eV/Å, in r²SCAN at one k-point, at VASP's volume and with spin treated as in VASP. No atom moved by more than 0.03 Å. Our DFT code then relaxed the atoms again under each of six strains, at ±1%. A cell gives no moduli if an atom then moves by over 0.15 Å. One k-point is coarse for a metal, so a finer mesh could move the moduli either way. The moduli are Voigt's averages, an upper bound. Neighbours are counted within the mean of their solid-angle shells, and their means are over the atoms. The mean bond length averages each kind of bond's median. The formation energy is from the elements' crystals and molecules, whose runs had their own cutoff and k-meshes, with no correction.", "check_against_measurements": {"summary": "Against measurements on amorphous metals, this method's mean error, and its root-mean-square error in a change, were: density 3% high and 9% (31 cases); Young's modulus 9% low and 17% (58 cases, and 2 with no value). Over amorphous materials of all sorts, they were 1% high and 2% for 50 bond lengths, and 1% high and 13% for 53 coordination numbers. No formation energy or thermal conductivity was compared. Magnetisations were compared almost only for alloys rich in Fe, Co and Ni. The spins start parallel, so a dilute alloy can keep a moment here and really be no ferromagnet, as Co₄₅Y₅₅ did, with 0.12 T. Moduli for which DFT relaxed the atoms under strain, as here, weren't compared with measurements. In those that were, a learned potential proposed how the atoms shift, which relaxes them less fully, and so gives stiffer values. So this record's method is probably further below measured moduli, on average, than that comparison shows.", "properties": {"density": {"bar": "missed, with an error in a change of 9%, against a bar of 5.5% and 80% for predicting no change", "least_change_taken_as_resolved": "10%"}, "Young's modulus": {"bar": "unchecked", "least_change_taken_as_resolved": "22%"}}}, "atoms_in_the_cell": {"Hf": 25, "Ni": 55, "Zr": 20}, "density_g_per_cm3": 10.136, "youngs_modulus_gpa": 88.068, "mean_coordination": 12.0, "mean_bond_length_angstrom": 2.798, "formation_energy_ev_per_atom": -0.358, "bulk_modulus_gpa": 152.577, "shear_modulus_gpa": 31.368, "failures": [], "structure_from_the_learned_potential": {"cubic_cell_side_angstrom": 11.61, "positions_angstrom": {"Hf": [[6.543, 0.282, 4.022], [8.849, 10.278, 5.669], [0.109, 9.753, 7.095], [7.077, 10.755, 8.624], [9.848, 2.686, 6.313], [1.213, 6.396, 11.385], [3.772, 6.958, 3.74], [11.283, 5.11, 4.073], [4.12, 1.055, 9.96], [3.109, 9.927, 2.671], [11.521, 10.588, 10.505], [6.73, 7.736, 5.089], [8.448, 1.451, 1.037], [11.371, 10.483, 3.696], [9.291, 9.945, 1.222], [10.978, 3.766, 0.961], [0.815, 7.829, 2.635], [1.859, 0.698, 5.185], [10.867, 1.905, 3.432], [7.943, 5.326, 1.147], [8.116, 5.632, 9.586], [5.761, 7.823, 8.811], [1.973, 3.927, 7.295], [1.517, 7.006, 6.192], [6.913, 3.544, 7.5]], "Ni": [[0.19, 8.136, 9.519], [9.18, 4.705, 7.487], [7.646, 1.013, 6.575], [1.646, 0.522, 2.451], [10.624, 6.155, 1.69], [4.35, 4.334, 3.813], [7.809, 9.572, 3.432], [10.215, 5.98, 10.985], [8.279, 2.227, 4.256], [11.005, 8.216, 0.282], [1.898, 8.857, 11.35], [3.511, 6.387, 8.13], [8.957, 11.182, 10.569], [3.976, 10.943, 4.885], [3.874, 6.951, 10.574], [6.685, 10.725, 1.565], [0.625, 10.098, 1.36], [5.9, 2.859, 5.196], [6.223, 5.862, 3.21], [1.849, 4.08, 0.522], [4.544, 10.395, 8.511], [6.298, 10.291, 6.098], [9.257, 3.969, 2.821], [8.637, 7.56, 0.372], [2.526, 10.7, 7.058], [1.929, 9.354, 4.939], [11.222, 8.277, 4.935], [6.357, 6.823, 11.103], [2.726, 1.474, 7.798], [10.893, 0.491, 1.342], [0.659, 2.947, 5.332], [3.27, 7.663, 1.324], [9.082, 0.025, 3.256], [10.81, 0.418, 5.752], [7.788, 8.643, 7.379], [2.609, 11.11, 0.3], [7.215, 9.349, 11.035], [5.416, 9.457, 3.756], [7.107, 6.202, 7.194], [6.562, 0.265, 11.017], [4.442, 3.205, 8.051], [1.859, 5.61, 2.385], [3.431, 2.904, 5.605], [2.163, 4.98, 4.889], [9.715, 11.176, 8.008], [2.161, 11.171, 9.408], [1.267, 5.992, 8.751], [4.237, 1.53, 3.8], [5.533, 5.269, 9.15], [3.919, 2.877, 0.458], [10.584, 1.674, 10.867], [10.58, 6.386, 8.604], [8.894, 3.618, 11.05], [11.432, 5.004, 6.684], [6.283, 1.506, 8.83]], "Zr": [[2.28, 3.057, 2.939], [9.301, 8.612, 9.515], [1.408, 1.641, 11.475], [4.699, 0.747, 1.401], [6.263, 8.08, 1.785], [4.437, 5.392, 1.071], [4.607, 9.662, 11.177], [3.148, 4.261, 9.966], [6.226, 3.235, 10.854], [9.607, 7.073, 6.454], [8.805, 1.781, 9.202], [4.908, 0.87, 6.672], [4.175, 8.787, 6.255], [0.295, 1.12, 8.206], [9.234, 7.481, 3.301], [4.736, 5.382, 6.241], [7.909, 4.845, 4.855], [2.563, 8.603, 8.9], [11.161, 3.996, 9.411], [6.253, 3.164, 2.598]]}}, "structure_relaxed_by_dft": {"cubic_cell_side_angstrom": 11.595, "positions_angstrom": {"Hf": [[6.603, 0.282, 4.068], [8.826, 10.322, 5.788], [0.1, 9.786, 7.062], [7.055, 10.776, 8.645], [9.839, 2.704, 6.299], [1.243, 6.361, 11.406], [3.797, 6.882, 3.71], [11.291, 5.033, 4.032], [4.123, 1.024, 9.996], [3.18, 9.851, 2.674], [11.52, 10.595, 10.501], [6.697, 7.739, 5.088], [8.469, 1.406, 0.954], [11.259, 10.446, 3.682], [9.218, 9.903, 1.184], [10.927, 3.762, 0.944], [0.852, 7.783, 2.667], [1.864, 0.635, 5.15], [10.89, 1.873, 3.394], [7.851, 5.329, 1.172], [8.124, 5.695, 9.571], [5.713, 7.85, 8.839], [1.942, 3.992, 7.253], [1.48, 6.995, 6.11], [6.879, 3.565, 7.507]], "Ni": [[0.16, 8.101, 9.596], [9.139, 4.719, 7.481], [7.619, 1.028, 6.616], [1.715, 0.451, 2.47], [10.606, 6.132, 1.674], [4.432, 4.227, 3.812], [7.939, 9.562, 3.502], [10.236, 6.052, 10.93], [8.344, 2.199, 4.277], [10.986, 8.19, 0.369], [1.861, 8.795, 11.411], [3.503, 6.502, 8.049], [8.981, 11.166, 10.525], [4.022, 10.877, 4.912], [3.804, 6.919, 10.491], [6.7, 10.73, 1.623], [0.654, 10.085, 1.382], [5.96, 2.817, 5.191], [6.193, 5.838, 3.228], [1.793, 4.038, 0.544], [4.531, 10.43, 8.5], [6.259, 10.261, 6.153], [9.274, 3.963, 2.828], [8.61, 7.526, 0.298], [2.516, 10.632, 7.032], [1.923, 9.327, 4.86], [11.176, 8.282, 4.918], [6.31, 6.789, 11.098], [2.737, 1.503, 7.805], [10.871, 0.479, 1.312], [0.71, 2.908, 5.331], [3.288, 7.63, 1.294], [9.052, 0.068, 3.164], [10.828, 0.439, 5.74], [7.711, 8.611, 7.4], [2.578, 11.058, 0.28], [7.203, 9.361, 11.024], [5.514, 9.516, 3.738], [7.06, 6.202, 7.209], [6.583, 0.288, 11.033], [4.429, 3.226, 8.064], [1.867, 5.576, 2.364], [3.435, 2.881, 5.627], [2.205, 4.965, 4.838], [9.725, 11.282, 8.02], [2.146, 11.2, 9.351], [1.304, 6.024, 8.754], [4.261, 1.488, 3.836], [5.476, 5.304, 9.163], [3.855, 2.836, 0.443], [10.585, 1.676, 10.79], [10.595, 6.424, 8.513], [8.879, 3.65, 11.064], [11.358, 5.013, 6.628], [6.245, 1.529, 8.85]], "Zr": [[2.332, 2.996, 2.945], [9.3, 8.649, 9.455], [1.384, 1.609, 11.522], [4.662, 0.742, 1.431], [6.245, 8.091, 1.774], [4.451, 5.344, 1.016], [4.581, 9.65, 11.205], [3.083, 4.211, 9.956], [6.194, 3.306, 10.83], [9.554, 7.073, 6.369], [8.771, 1.834, 9.195], [4.91, 0.893, 6.664], [4.139, 8.703, 6.238], [0.311, 1.165, 8.199], [9.195, 7.406, 3.24], [4.717, 5.343, 6.217], [7.853, 4.847, 4.831], [2.5, 8.669, 8.941], [11.145, 4.058, 9.429], [6.312, 3.08, 2.521]]}}, "run_times": ["tight r²SCAN relaxation in our DFT code, 6 runs (100 atoms): 51 to 101 s each on 16 vCPUs (AMD EPYC, Intel Xeon).", "r²SCAN relaxations in our DFT code at a strain of each sign, 27 runs (100 atoms): 72 to 265 s each on 16 vCPUs (AMD EPYC, Intel Xeon)."]}